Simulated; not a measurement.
{"film": "amorphous Ga–Zn oxide (Ga:Zn = 5:1)", "defect": "one added H", "method": "Plane-wave PAW DFT in VASP 6.6.1, with the potentials In_d, Ga_d_GW, Zn, O and H, at 450 eV, in a periodic amorphous cell of about 72 metal atoms, made self-consistent at the one k-point (¼, ¼, ¼). Each run begins with a rough one in PBEsol, which in a charged cell gives a BRMIX warning, as it starts from neutral atoms. Every run is a single point at a structure that r²SCAN relaxed in our DFT code, in a cell that a learned potential had quenched. A defect's structure is a minimum from a search about one site. It needn't be the lowest there, nor its charge the stable one. The cell has one defect for about 100 O, and a uniform background cancels any charge. Its O are matched to the perfect film's by the least movement, which also names any vacant site, and a distance from the defect is from the nearest of that site and its H. r²SCAN and LAK are meta-GGAs, and HSE06 is a screened hybrid. A shift is a core electron's binding energy, as XPS sees it, less its element's mean in the perfect cell. An initial-state shift has no hole, and is that of the depth of r²SCAN's 1s level, for the metals too. A shift with the hole comes from the cost in total energy of taking an electron from one atom's O 1s, In 3d, Ga 2p or Zn 2p shell and out of the cell, while the valence electrons relax, without spin, and the atoms and the other core electrons are held. That cost less the 1s level's depth is set against its mean over eight O, or two atoms of that metal, drawn at random from the perfect cell, and the difference is added to the initial-state shift. A defect's cell is aligned with the perfect one on the levels of the half of the atoms that lie furthest from the defect. The atoms described are any hydroxyl's O, the nearest metal to any H on metal and, where electrons are trapped, the nearby metal or pair of metals whose spheres gain most s electrons in r²SCAN. Beside an H, those must also match the metals that hold the electrons in our DFT code. If that leaves no O or no metal, the most changed one is added, which is that within 4 Å whose 1s level the defect moves most, up or down. In, Ga and Zn count as bonded to O within 2.65, 2.35 and 2.5 Å, and to H within 2.45, 2.2 and 2.25, and H to O within 1.3.", "film's_making": "The film is modelled by 8 cubic, periodic and stoichiometric cells of 174 atoms, with no surface and no hydrogen of their own. A learned potential cooled each from a melt, at 10 K/ps from 1,900 to 700 K, at no pressure. r²SCAN relaxed the cells to zero pressure, though a cube keeps a shear stress of about 1 GPa, and aged them: it put a vacancy (neutral, and +2) or a proton at each O, or a hydride beside each metal atom, relaxed, undid that and relaxed again, and kept any form that was over 0.04 eV lower with no O–O or metal–metal bond. A wider search can still find lower ones. A sputtered or ALD film isn't made so, and its structure may differ.", "known_errors": "An initial-state shift can have the wrong sign beside a defect: in our first 450 or so defects, r²SCAN's hole added 0.4 to 1.0 eV at a hydroxyl, and took 0.3 to 1.0 eV from a metal with trapped electrons, 0.2 ± 0.1 from a hydride's metal and 0.1 ± 0.2 from an O beside a vacancy. Beside a charged defect that was alone, with no free carriers, the shifts would be roughly 0.2 eV higher for each positive charge and lower for each negative one, which can be 100% of them, and that isn't added. The few drawn atoms leave the zero of the shifts with a hole unsure by about 0.04 eV, or 8% of a shift of 0.5 eV. In five defects' cells, a cutoff of 600 eV or four k-points moved r²SCAN's shifts by at most 0.01 eV, or 2% of their mean size. Between gases, such shifts were within about 5% of those of PySCF with all electrons, though each metal had only two or three gases. No larger cell was tried, and no second code has repeated a film.", "lab_check": "Against hydroxyls' measured O 1s shifts in eight crystalline hydroxides and oxyhydroxides, r²SCAN's were 14% (0.16 eV) off on average, mostly too small, which passes our bar of 25%. LAK's and HSE06's were 12% off. In amorphous InGaZnO₄, ZnGa₂O₄ and ZnAl₂O₄, seven separations of O 1s from a metal's line, less the same in that metal's own oxide, were 92% (0.23 eV) off in r²SCAN, which misses that bar, though the sources themselves scatter by 0.1 to 0.3 eV. The shifts of metal–metal bonds in GaSe and InSe had the right sign and were 33% too small, but are too few for a test. No shift at a vacancy or a hydride was checked.", "series": "XPS shifts: added H atoms in amorphous Ga–Zn oxide (Ga:Zn = 5:1)", "cell": {"name": "cell 7, site 72", "atoms_with_no_defect": "Ga60 Zn12 O102", "side_Å": 12.86, "film's_density_g/cm³": 5.2}, "charge": "−1", "hydrogen_is": "a hydroxyl", "atoms_within_4_Å_of_the_defect_or_described_below,_by_their_numbers_in_this_cell,_xyz_in_Å": "H 174: 0.00 0.00 0.00; O 75: -0.21 0.53 0.78; O 150: -1.78 0.34 -1.34; Ga 9: 1.09 0.35 2.14; Ga 39: -2.19 1.09 0.36; O 172: 0.84 1.76 -1.72; O 130: 0.86 -1.05 -2.29; Ga 41: -0.31 0.66 -2.75; O 129: 2.62 -1.18 0.10; O 133: 1.02 -1.52 2.26; Ga 14: 0.37 2.94 -0.35; O 99: -2.70 -0.68 1.34; O 72: -1.51 2.78 -0.35; Ga 46: 2.56 -0.93 -1.74; Ga 55: 1.79 -2.60 0.92; O 165: 2.74 1.04 1.64; Ga 53: -2.42 -1.15 -2.15; O 128: -2.15 1.71 2.30; O 73: -1.39 -2.73 -1.90; O 121: 0.73 -3.66 -0.02; O 105: 0.45 1.39 3.47; Ga 48: 2.18 2.87 1.26; Ga 19: -2.37 -0.04 3.05; O 135: -1.26 -0.84 -3.64", "about_this_form": ["Its H is bonded as at charge +1, and metals nearby trap the two further electrons. Except in Ga-rich films with no In, such forms nearly always lie over their site's form at +1 in HSE06, even with the Fermi level at the conduction edge.", "The film doesn't go back once this defect is undone, so its changes include a lasting rearrangement."], "atoms": [{"line": "O 1s of atom 75", "is": "a hydroxyl's O", "neighbours_(and_how_many_O_each_metal_has)": "Ga at 1.89 Å (4 O), Ga at 2.10 Å (6 O); H at 0.967 Å", "from_the_defect_Å": 0.97, "in_the_perfect_film": "Ga at 1.83 Å (4 O), Ga at 1.86 Å (4 O), Ga at 1.96 Å (5 O)", "moved_from_there_Å": 2.01, "initial-state_shift_in_r²SCAN_eV": 0.13, "of_which_the_change_from_the_perfect_film_eV": 0.3, "shift_with_the_hole_eV": {"r²SCAN": 0.7, "LAK": 0.83, "HSE06": 0.69}}, {"line": "Ga 2p of atom 48", "is": "a metal with a share of the trapped electrons", "neighbours": "O at 1.83, 1.90 and 1.95 Å; nearest metal Ga at 2.43 Å", "from_the_defect_Å": 3.82, "in_the_perfect_film": "O at 1.79, 1.83, 1.86 and 1.86 Å; nearest metal Zn at 3.00 Å", "moved_from_there_Å": 0.38, "s_electrons_gained_in_r²SCAN": 0.1, "initial-state_shift_in_r²SCAN_eV": -0.64, "of_which_the_change_from_the_perfect_film_eV": -0.3, "shift_with_the_hole_eV": {"r²SCAN": -1.0, "LAK": -1.07, "HSE06": -1.06}}, {"line": "Ga 2p of atom 14", "is": "a metal with a share of the trapped electrons", "neighbours": "O at 1.87, 1.88 and 1.91 Å; nearest metal Ga at 2.43 Å", "from_the_defect_Å": 2.99, "in_the_perfect_film": "O at 1.81, 1.83, 1.84 and 1.86 Å; nearest metal Ga at 3.14 Å", "moved_from_there_Å": 0.4, "s_electrons_gained_in_r²SCAN": 0.08, "initial-state_shift_in_r²SCAN_eV": -0.72, "of_which_the_change_from_the_perfect_film_eV": -0.13, "shift_with_the_hole_eV": {"r²SCAN": -1.1, "LAK": -1.17, "HSE06": -1.18}}], "other_atoms_within_4_Å": {"columns": "the atom (and its neighbours), its distance from the defect in Å, its initial-state shift in r²SCAN, and the change in that from the perfect film, in eV", "rows": ["O 150 (Ga3) 2.25 -0.76 -0.25", "Ga 9 (4 O) 2.43 -0.12 -0.64", "Ga 39 (6 O, was 5 O) 2.47 -0.23 -0.09", "O 172 (Ga3) 2.60 -0.97 -0.26", "O 130 (Ga3) 2.67 -0.61 0.00", "Ga 41 (6 O) 2.85 -0.76 -0.17", "O 129 (Ga3) 2.87 0.17 -0.10", "O 133 (Ga3) 2.91 0.62 -0.10", "O 99 (Ga3) 3.09 -0.12 0.17", "O 72 (Ga3) 3.18 -0.41 -0.06", "Ga 46 (4 O) 3.23 -0.15 0.03", "Ga 55 (4 O) 3.29 -0.15 0.00", "O 165 (Ga3) 3.36 -0.11 -0.44", "Ga 53 (5 O, was 4 O) 3.43 -0.29 -0.11", "O 128 (Ga4) 3.58 0.10 0.14", "O 73 (Ga3) 3.61 -0.21 -0.07", "O 121 (Ga2) 3.73 -0.50 0.09", "O 105 (Ga2, was Ga3) 3.76 -0.72 -0.75", "Ga 19 (4 O, was 5 O) 3.86 0.20 0.32", "O 135 (Ga3) 3.94 -0.87 -0.22"]}, "initial-state_shifts_in_r²SCAN_of_the_cell's_101_O_other_than_a_hydroxyl's": {"mean_change_from_the_perfect_film_of_the_13_within_4_Å_eV": -0.14, "greatest_eV": {"here": 0.84, "at_the_same_sites_in_the_perfect_film": 0.88}, "number_over_+0.8_eV": {"here": 1, "at_the_same_sites_in_the_perfect_film": 3}}, "rough_addition_to_the_shifts_beside_the_defect_if_it_were_alone,_with_no_background_or_free_carriers,_as_a_point_charge_in_the_film's_calculated_static_permittivity_eV": -0.24, "mean_seconds_for_one_hole_on_16_vCPUs,_with_the_last_two_starting_from_r²SCAN's_orbitals": {"the start in PBEsol": 326, "r²SCAN": 686, "LAK": 662, "HSE06": 3820}, "run_times": ["r²SCAN ground state, with core levels and field gradients, in VASP, 2 runs (174 to 175 atoms): 648 to 826 s each on 16 vCPUs (AMD EPYC, Intel Xeon).", "single points with a core hole in r²SCAN, then LAK, then HSE06, in VASP, 3 runs (175 atoms): 3,558 to 7,113 s each on 16 vCPUs (AMD EPYC).", "LAK ground state, with core levels and field gradients, in VASP (175 atoms): 777 s on 16 vCPUs (AMD EPYC).", "HSE06 ground state, with core levels and field gradients, in VASP (175 atoms): 3,864 s on 16 vCPUs (AMD EPYC)."]}